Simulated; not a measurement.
{"formula": "GeSiO4", "space_group": "I-4", "property": "quasiparticle band gap", "method": {"name": "G₀W₀ from r²SCAN, without phonons or spin–orbit coupling, but for the values that name the coupling", "program": "dft", "known_error": "In our tests on 11 crystals to which it gave over 7 eV, G₀W₀ from r²SCAN missed the measured band gap by 0.45 eV on average and by up to 0.9, and was too wide in all five oxides and too narrow in three of four fluorides."}, "notes": ["Those differ slightly, which adds to the error of any difference between the runs, and can by itself fail a check.", "For the gap with spin–orbit coupling, each band edge is moved as the coupling moves it in r²SCAN.", "Excitons absorb light below this gap: by some tens of meV in a covalent semiconductor, by up to several tenths of an eV in an oxide, and by 1 to 4 eV where molecular ions or separate groups, such as NO₂⁻ or VO₄³⁻, hold them.", "The DFT code gives the quasiparticle levels, and our own scripts extrapolate them in plane waves and k-points and interpolate them onto a denser mesh of k-points.", "Coordinates of k are in the reciprocal axes of the conventional cell."], "caution": "Some of these results are doubtful; see the notes after them.", "structure": {"cell": {"a": 4.965, "c": 7.439}, "sites": [["Ge", "2a", 0, 0, 0], ["Si", "2c", 0, 0.5, 0.25], ["O", "8g", 0.1288, 0.2606, 0.1294]], "relaxed_in": "r²SCAN", "starting_structure": "a calculated one from the Alexandria database"}, "values": {"band_gap_eV": 8.63, "gap_type": "indirect", "valence_top_at": "zone-boundary point k = (0.5, 0, 0.5)", "conduction_bottom_at": "Γ", "least_direct_gap_eV": 8.71, "least_direct_gap_at": "Γ", "numerical_error_eV": 0.06, "quasiparticle_weight_at_valence_top": 0.81, "quasiparticle_weight_at_conduction_bottom": 0.87, "gap_between_the_same_states_in_r²SCAN_eV": 5.59, "gap_between_the_same_states_with_bare_exchange_eV": 15.6, "band_gap_with_spin_orbit_eV": 8.63, "least_direct_gap_with_spin_orbit_eV": 8.71}, "ground_state": {"method": "r²SCAN", "program": "dft", "energy_above_hull_meV_per_atom": 50, "band_gap_eV": 5.59, "magnetic_order": "none"}, "notes_on_the_results": {"notes": ["In r²SCAN the valence-band top is at a point near k = (0.37, 0.28, 0.02), where G₀W₀'s band is too near its own top to tell which is higher.", "On 64 k-points, with the screening and the empty bands cut off at 100 eV, G₀W₀'s gap is an unconverged 8.21 eV. Extrapolating the mesh, from 27 and 64 points, changes that by −0.01 eV. Extrapolating the basis, by runs with harder PAW files and cutoffs of up to 400 eV on a coarser mesh, and by a remainder that is fitted to higher cutoffs in small cells, changes it by +0.43 eV. The numerical error is about ±0.06 eV, mostly from the basis.", "Leaving out phonons usually makes so wide a gap wider than the real one, but G₀W₀ itself can fall short here, and the two errors then partly cancel: against measured gaps with the phonons' narrowing removed, G₀W₀ from r²SCAN was 0.3 eV too narrow in MgO and 0.9 in LiF.", "Spin–orbit coupling changes r²SCAN's gap by under 0.02 eV."]}, "run_times": {"this_property": ["G₀W₀@r²SCAN quasiparticle energies with their ground state, 3 runs (6 atoms, 229 bands, 100 eV screening cutoff): from 4 s (2×2×2 k-mesh) to 14 s (4×4×4 k-mesh) on 4 vCPUs (AMD EPYC), summing to 26 s.", "G₀W₀@r²SCAN quasiparticle energies with their ground state, 2 runs (6 atoms, 2×2×2 k-mesh): 27 s (462 bands, 165 eV screening cutoff) and 87 s (894 bands, 260 eV screening cutoff) on 4 vCPUs (AMD EPYC).", "G₀W₀@r²SCAN quasiparticle energies with their ground state (6 atoms, 2×2×2 k-mesh, 1,687 bands, 400 eV screening cutoff): 2.7 min on 16 vCPUs (AMD EPYC).", "r²SCAN single point with band energies, 2 runs (6 atoms, 5×5×5 k-mesh): 3 s (bands at 2 k-points) and 4 s (bands at 12 k-points) on 4 vCPUs (AMD EPYC).", "r²SCAN+SOC single point with band energies (6 atoms, 5×5×5 k-mesh, with a search for the band edges over many further k-points): 4 s on 16 vCPUs (AMD EPYC).", "Together these used 54 vCPU-minutes."]}}